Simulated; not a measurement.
{"formula": "MoS2", "space_group": "P6_3/mmc", "property": "point defect", "of": {"defect": "S on Mo's site"}, "method": {"name": "r²SCAN+rVV10 supercell at one k-point, searched from several starting structures in PBEsol, corrected for its size, and set against HSE06's band edges", "program": "VASP 6.6.1, with our DFT code for the band edges and the permittivity, and pydefect 0.10.1 for the correction", "known_error": "This sort of defect wasn't checked systematically, but donors' levels deeper than 0.1 eV were 0.4 eV from measured ones on average, and anion vacancies' 0.6 eV; formation energies were 0.5 eV off for Schottky and Frenkel pairs, nearly all in halides, and a like calculation of neutral oxygen vacancies was 0.8 eV off."}, "notes": ["Charges from +2 to −2 were calculated, in a supercell of 54 atoms whose images lie 9.5 Å apart. There, at one mean-value k-point, away from Γ, VASP relaxed 23 defect structures with PBEsol, and then, with r²SCAN+rVV10, the best at each charge that the defect held. A relaxation stops, often at its first step in the second functional, once it is predicted to gain under 4 meV more in the first or 8 meV in the second, and that gain is counted. One that runs out of steps may have up to 50 meV left. The size correction (after Kumagai and Oba) uses a static permittivity of 4.2 to 13.5 by axis.", "Only the nearest neighbours are listed, so longer bonds may be left out.", "The remaining notes are on the crystal's structure and ground state.", "A crystal with this formula and space group has been made, but this one began from another, predicted structure, and needn't have the same arrangement of atoms.", "The gap in r²SCAN+rVV10 is typically 20 to 30% too narrow, by our tests."], "caution": "Some of these results are doubtful; see the notes after them.", "structure": {"cell": {"a": 3.171, "c": 13.567}, "sites": [["Mo", "2c", "1/3", "2/3", 0.25], ["S", "4e", 0, 0, 0.1353]], "relaxed_in": "r²SCAN+rVV10", "starting_structure": "a calculated one from the Alexandria database"}, "values": {"stable_charges": null, "transition_levels": null, "formation_energy_with_fermi_level_at_valence_band_top_eV": null, "formation_energy_with_fermi_level_in_mid_gap_eV": null}, "ground_state": {"method": "r²SCAN+rVV10", "program": "our DFT code", "energy_above_hull_meV_per_atom": 24, "magnetic_order": "none"}, "notes_on_the_results": {"notes": ["The band edges are HSE06's, by our DFT code, 1.7 eV apart. Aligned by the mean electrostatic potential, HSE06's valence-band top lies 0.28 eV below r²SCAN+rVV10's, and its conduction-band bottom 0.12 eV above r²SCAN+rVV10's, whose gap is 1.34 eV with the supercell's settings. Unless it is said below, a deep level stays put while those edges move, so its depth changes by that edge's shift.", "The defect's levels aren't settled, since at a charge of +2 the whole cell rearranged. Started from the same rearrangement, the perfect supercell falls by 0.31 eV in PBEsol, so at the search's rough settings the crystal itself isn't stable.", "The study goes on without counting those runs of the defect, so none of the numbers below is settled. As the Fermi level rises through the gap, the defect's charge goes from +1 to 0, then −1, then −2. (+1/0) lies 0.14 eV above the valence-band top and 1.61 eV below the conduction-band bottom. (0/−1) lies 1.10 eV above the valence-band top and 0.64 eV below the conduction-band bottom. (−1/−2) lies 1.60 eV above the valence-band top and 0.15 eV below the conduction-band bottom.", "At a charge of +1, with one unpaired electron and 62% of the atoms' spin on four Mo, it has 4 S at 2.28 Å and 2 Mo at 2.60 Å, where Mo had 6 S at 2.40 Å (of which 2 S are now 3.08 Å away), and lies 0.6 Å off the site, and 18 S atoms have moved 1.2 to 1.4 Å off their sites. At a charge of 0, it has 4 S at 2.28 Å and 2 Mo at 2.59 Å, where Mo had 6 S at 2.40 Å (of which 2 S are now 3.08 Å away), and lies 0.5 Å off the site, and 18 S atoms have moved 1.2 to 1.4 Å off their sites. At a charge of −1, with one unpaired electron and 73% of the atoms' spin on two Mo, it has 4 S at 2.29 Å and 2 Mo at 2.59 Å, where Mo had 6 S at 2.40 Å (of which 2 S are now 3.08 Å away), and lies 0.5 Å off the site, and 18 S atoms have moved 1.2 to 1.4 Å off their sites. At a charge of −2, it has 4 S at 2.27 to 2.31 Å and 2 Mo at 2.60 Å, where Mo had 6 S at 2.40 Å (of which 2 S are now 3.09 Å away), and lies 0.5 Å off the site, and 18 S atoms have moved 1.2 to 1.3 Å off their sites.", "Formation energy, not settled: 3.03 eV with the Fermi level in mid-gap (2.90 eV at the valence-band top and 2.24 eV at the conduction-band bottom), under the conditions of growth that favour the defect most, with chemical potentials, counted from the elements at 0 K, of 0.00 eV for S and −2.90 eV for Mo, in equilibrium with elemental S. Under the conditions that favour it least, it costs 4.35 eV more.", "At a charge of −1 the defect can capture a hole from the valence-band top, which frees 1.10 eV. Its luminescence isn't settled, since its levels aren't, so these numbers are only for information. The atoms then move, by 2.5 amu^½ Å in mass-weighted distance, and give 0.08 eV to phonons, so the emission peaks at 1.02 eV. They relax too little within the cell for the phonons' energy to be told from noise, but by a classical estimate the band is 0.15 eV wide at half its height at 300 K. As it came, that energy is 34 meV, for a Huang–Rhys factor of 2.4, which is only for information. The two states' parabolas cross 3.3 eV up, which is the classical barrier to capture without light. Any error in HSE06's gap passes into these energies.", "At a charge of +2 at least one starting structure didn't settle, or rearranged the whole cell, and is left out. That near the conduction-band bottom, and at so high a charge, (−1/−2) may not lie in the gap at all, given the error of the correction for the cell's size.", "The remaining notes are on the crystal's structure and ground state.", "The crystal lies 24 meV per atom above another structure of this formula, a measured one (COD 1531960) in space group P6_3/mmc too but with its atoms arranged differently."]}, "run_times": {"this_property": ["Our DFT code, r²SCAN single point, 2 runs (6 atoms): 5 s (98 k-points) and 6 s (432 k-points) on 4 vCPUs (AMD EPYC).", "Our DFT code, r²SCAN single point with band energies, 4 runs (6 atoms): from 4 s (98 k-points, bands at 16 k-points) to 6 s (98 k-points, bands at 67 k-points) on 4 vCPUs (AMD EPYC), summing to 20 s.", "Our DFT code, HSE06 single point with band energies (6 atoms, 162 k-points, bands at 1 k-point): 23 s on 16 vCPUs (AMD EPYC).", "Our DFT code, r²SCAN DFPT Γ-point phonons, permittivity and Born charges with their ground state (6 atoms, 162 k-points, further k-points of its own for the field's response): 35 s on 4 vCPUs (AMD EPYC).", "pydefect, finite-size charge corrections, 21 runs: 2 to 3 s each on 4 vCPUs, summing to 46 s.", "Its runs, timed or not, include those on the perfect crystal, and any on an element, but not those behind its hull of competing phases."]}}